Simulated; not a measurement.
{"formula": "SrZnNi(PO4)2", "space_group": "P-1", "property": "altermagnetism and spin splitting", "method": {"name": "r²SCAN+U (U = 2.4 eV on Ni)", "program": "dft", "known_error": "Its classing of a given order agreed with a second analysis for all 137 antiferromagnets in our tests, so it is as sure as the calculated order and structure."}, "notes": ["The remaining notes are on the crystal's structure and ground state.", "In our tests on oxides of divalent Mn or Ni, the gap in r²SCAN with a U was mostly too narrow, by up to 1.8 eV.", "r²SCAN+U can choose the wrong magnetic order, or give one to a crystal that really has none."], "structure": {"cell": {"a": 5.418, "b": 6.843, "c": 9.263, "alpha": 110.66, "beta": 101.72, "gamma": 97.95}, "sites": [["Sr", "2i", 0.2552, 0.2016, 0.4491], ["Zn", "2i", 0.4865, 0.3859, 0.144], ["Ni", "2i", 0.1382, 0.8534, 0.0607], ["P", "2i", 0.1002, 0.5758, 0.2636], ["P", "2i", 0.3429, 0.0222, 0.8015], ["O", "2i", 0.1219, 0.4095, 0.1016], ["O", "2i", 0.121, 0.9522, 0.8685], ["O", "2i", 0.159, 0.8005, 0.2629], ["O", "2i", 0.1721, 0.4734, 0.7125], ["O", "2i", 0.2394, 0.9991, 0.6311], ["O", "2i", 0.3045, 0.5525, 0.3935], ["O", "2i", 0.451, 0.1171, 0.1936], ["O", "2i", 0.5014, 0.2526, 0.9199]], "relaxed_in": "r²SCAN+U (U = 2.4 eV on Ni)", "starting_structure": "a calculated one from the Open Quantum Materials Database"}, "values": {"is_altermagnet": false, "largest_spin_moment_within_a_sphere_μB": 1.71}, "ground_state": {"method": "r²SCAN+U", "program": "dft", "energy_above_hull_meV_per_atom": 3, "magnetic_order": "antiferromagnetic"}, "notes_on_the_results": {"notes": ["In the calculated order, spins are parallel out to 4.51 Å, and opposed in all of the Ni–Ni pairs at 4.68 Å and in all at 5.42 Å. The real crystal's pattern can be another.", "It isn't an altermagnet, since a translation takes one spin's atoms to the other's, which makes the two spins' bands the same at every k-point. None of the orders that were searched is one."]}}